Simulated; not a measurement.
{"formula": "NH4LiPO3F", "space_group": "P2_1/c", "property": "orbital make-up of the electronic states", "method": {"name": "r²SCAN+rVV10, with Löwdin's projections of the states", "program": "our DFT code", "known_error": "In our tests on 61 crystals, our DFT code and VASP agreed within 0.05 eV on a centre and 1 point on a share nine times in ten, but another choice of orbitals often changes a share by 10 to 60% of itself, and typically moves a centre by 0.1 eV, or by 0.3 for an early metal's d and 0.7 for a metal's p."}, "notes": ["Our DFT code projects the states on free atoms' orbitals, made orthogonal by Löwdin's method, and our own script averages over energy, so counts and shares are approximate.", "A shell's centre is the mean energy of the middle 80% of its filled states, over all its element's atoms, and its marks are the means around their 10% and 90% points. Its count includes its share of the bonds, so a formally empty shell has one too.", "What a shell has below the lowest energy that is counted, as in the 2s bands of N, O and F, is left out, so its count can be short.", "Energies are from the valence-band top, and states are counted down to −12 eV. A shell may have gaps between its marks, so its centre is a mean and needn't be a level. Weight in a distant band can pull a mark far out, and the centre too.", "The shares of the highest filled and the lowest empty state are means over any states that are degenerate with them. Those within 0.3 eV can differ, since a flatter band nearby can outweigh that state.", "The remaining notes are on the crystal's structure and ground state.", "The gap in r²SCAN+rVV10 is typically 20 to 30% too narrow, by our tests."], "caution": "Some of these results are doubtful; see the notes after them.", "values": {"filled_shells": {"P 3p": {"electrons_per_atom": 1.1, "centre_eV": -4.45, "lower_mark_eV": -6.8, "upper_mark_eV": -2.0}, "O 2p": {"electrons_per_atom": 5.1, "centre_eV": -2.06, "lower_mark_eV": -5.4, "upper_mark_eV": -0.3}, "N 2p": {"electrons_per_atom": 4.2, "centre_eV": -6.68, "lower_mark_eV": -7.2, "upper_mark_eV": -4.1}, "H 1s": {"electrons_per_atom": 0.5, "centre_eV": -6.86, "lower_mark_eV": -7.4, "upper_mark_eV": -6.0}, "F 2p": {"electrons_per_atom": 5.6, "centre_eV": -4.76, "lower_mark_eV": -7.8, "upper_mark_eV": -2.5}}, "shares_within_0.3_eV_of_the_valence_band_top_percent": {"O 2p": 97, "N 2p": 1, "the rest": 1}, "shares_within_0.3_eV_of_the_conduction_band_bottom_percent": {"H 1s": 20, "O 2p": 2, "F 2p": 1, "the rest": 77}, "shares_of_the_highest_filled_state_percent": {"O 2p": 96, "N 2p": 2, "F 2p": 1, "the rest": 1}, "shares_of_the_lowest_empty_state_percent": {"H 1s": 19, "O 2p": 1, "the rest": 79}}, "structure": {"cell": {"a": 5.47, "b": 4.935, "c": 14.084, "beta": 91.36}, "sites": [["Li", "4e", 0.1835, 0.0601, 0.2459], ["P", "4e", 0.297, 0.5653, 0.1429], ["O", "4e", 0.1269, 0.0714, 0.7106], ["O", "4e", 0.2409, 0.6365, 0.6257], ["O", "4e", 0.4335, 0.012, 0.3397], ["N", "4e", 0.24, 0.5439, 0.4225], ["H", "4e", 0.0602, -0.0053, 0.9029], ["H", "4e", 0.2548, -0.0601, 0.9955], ["H", "4e", 0.3025, 0.7209, 0.3912], ["H", "4e", 0.3407, 0.1172, 0.8991], ["F", "4e", 0.2396, 0.0733, 0.5424]], "relaxed_in": "r²SCAN+rVV10", "starting_structure": "a measured one from the Crystallography Open Database"}, "ground_state": {"method": "r²SCAN+rVV10", "program": "our DFT code", "energy_above_hull_meV_per_atom": 0, "magnetic_order": "none"}, "notes_on_the_results": {"notes": ["The rest of the states lies in shells that aren't named, such as most elements' outer s, or in no orbital, as between the atoms. At the conduction-band bottom it is so large that the named shells are a poor description. Most metals' empty p shells aren't projected on, so their neighbours' counts and shares take in part of that weight."]}, "run_times": {"this_property": ["Our DFT code, r²SCAN+rVV10 single point with density of states (44 atoms, 75 k-points, 440-point k-mesh for the density of states): 48 s on 16 vCPUs (AMD EPYC)."]}}